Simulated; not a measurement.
{"material": "P4/mmm CuAu(101) on P6₃/mmc Ru₂B₃(10-12)", "family": "joints between two conductors", "design": {"substrate": "Ru2B3", "film": "CuAu", "fit": 1}, "method": "One abrupt interface between two stoichiometric slabs in vacuum, at 0 K, with the film strained to the substrate. Indices are on the axes of each space group's standard setting. Each crystal was relaxed beforehand in r²SCAN+rVV10 in VASP. The learned potential PET-MAD ranked its faces and endings, and with D3 chose the arrangement, and but for magnetic metals and some other magnets set the film's thinning and inner displacements and each slab's far face, which DFT holds as they are. r²SCAN+rVV10 in our DFT code (PAW, 480 eV, dipole correction) relaxed up to 6 Å on each side of the interface, and the same atoms of each slab alone, for up to three pairs of endings. The values are those of the pair with the highest work of separation less the cost of its two cuts, which is the potential's less what the bare slabs gain in DFT.", "check_against_measurements": {"summary": "The works were compared with published values for 30 pairs. The 6 pairs of solid elements, whose values rest on estimated surface energies, were 0.27 J/m² off (root mean square), but the 24 of a metal on a carbide, nitride or boride, mostly measured as liquid drops and then raised by 28% (the median by which the solid metals' calculated surface energies exceed their liquids' measured surface tensions), were 1.3 J/m² too high on average, and their differences hardly beat predicting none (1.15 against 1.26 J/m²). The work functions of 41 faces, nearly all of elements, were 0.31 eV off, and 0.11 eV too low on average. Works between other compounds, and the distance, are unchecked. About a fifth of the library was added after this comparison: most of its magnets, ordered alloys and semimetals, every crystal of over 24 atoms, and those with Pr, Nd or a noble gas.", "properties": {"work of separation": {"bar": "missed, with an error in a change of 1.18 J/m², against a bar of 0.45 and 1.44 for predicting no change", "least_change_taken_as_resolved": "1.45 J/m²"}, "contact potential": {"bar": "missed, with an error in a change of 0.41 eV, against a bar of 0.30 and 0.82 for predicting no change", "least_change_taken_as_resolved": "0.45 eV"}}}, "warnings": ["Nothing tests how far the two crystals would react in time, or whether this interface could be grown. Other faces, endings or oxygen contents can give very different values."], "caution": "Some of these results are doubtful; see the notes after them.", "substrate": {"formula": "Ru2B3", "space_group": "P6_3/mmc", "face": "(10-12)", "cells_in_the_ending": 1, "outer_planes_before_relaxing": "RuB, RuB at 0.6 Å, RuB₂ at 1.2 Å, RuB₂ at 1.9 Å (the cut goes through a plane of RuB₂, and leaves it partly filled, with RuB)", "on_the_relaxed_bare_face": "each element's outermost atom lies at a depth of 0.0 Å for B and 0.2 Å for Ru", "bare_work_function_eV": 5.24}, "film": {"formula": "CuAu", "space_group": "P4/mmm", "face": "(101)", "cells_in_the_ending": 1, "outer_planes_before_relaxing": "CuAu, CuAu at 2.2 Å", "on_the_relaxed_bare_face": "each element's outermost atom lies at a depth of 0.0 Å for Au and 0.1 Å for Cu", "note": "The lattice lengths are the unstrained crystal's, and the bare levels the strained film's.", "bare_work_function_eV": 4.98}, "fit": "3 cells of CuAu(101) on 1 of Ru₂B₃(10-12), with [010] along [1-210], in 39.9 Å² and 86 atoms; the film is strained by +1.9% and +0.3% in the plane and −0.7% along its normal", "values": {"work_of_separation_J_per_m2": 3.27, "shortest_distance_across_A": 2.13, "contact_potential_eV": -0.27}, "standard_errors": {"contact_potential_eV": 0.11, "shortest_distance_across_A": 0.06}, "definitions": {"work_of_separation_J_per_m2": "The energy to part the interface into two relaxed slabs, with the film still strained.", "shortest_distance_across_A": "The shortest distance between an atom of the substrate and one of the film.", "contact_potential_eV": "The film's work function less the substrate's, on the bare faces that join.", "standard_errors": "Rough allowances for tied endings, a field in a slab, charge in r²SCAN's bands or a semimetal's gap on the k-mesh. They aren't statistical, and leave out the method's own error."}, "search": ["the learned potential PET-MAD, with D3's dispersion, relaxed 48 placings of 3 pairs of endings, and has a work of separation of 3.48 J/m² for this one", "Ru₂B₃ ends, before relaxing and in one cell of its face, in RuB, RuB at 0.6 Å, RuB₂ at 1.2 Å, RuB₂ at 1.9 Å (the cut goes through a plane of RuB₂, and leaves it partly filled, with RuB)", "CuAu ends, before relaxing and in one cell of its face, in CuAu, CuAu at 2.2 Å", "CuAu's (101) is (111) on the fcc-like axes that are often used for it"], "other_endings": ["in the same DFT with Ru₂B₃ ending in RuB, RuB₂ at 0.7 Å, RuB₂ at 1.4 Å, RuB at 2.0 Å (the cut goes through a plane of Ru₂B, and leaves it partly filled, with RuB), which ranks 0.01 J/m² behind: contact potential −0.04 eV and work of separation 3.26 J/m², with a bare work function of 5.02 eV for Ru₂B₃ and Cu–B nearest across (its joined cell's furthest atom, of Cu, moved 1.54 Å; less sure, for a rearranged joined cell)", "in the same DFT with Ru₂B₃ ending in RuB₂, RuB₂ at 0.9 Å, RuB at 1.4 Å, RuB at 2.0 Å (the cut goes through a plane of RuB₃, and leaves it partly filled, with RuB₂), which ranks 0.04 J/m² behind: contact potential −0.11 eV and work of separation 3.28 J/m², with a bare work function of 5.09 eV for Ru₂B₃ and Cu–B nearest across (its joined cell's furthest atom, of Cu, moved 1.18 Å)", "another pair of endings ties with the first, in this ranking or in the potential's alone, so its values could have come first"], "bonding": "shortest distance across 2.13 Å (Cu–B, the film's atom first); contacts within 1.17 times their covalent radii and 0.7 Å of both atoms' shortest: Cu–B 7.5 per nm² at 2.13–2.51 Å, Au–B 10.0 per nm² at 2.33–2.40 Å, Cu–Ru 10.0 per nm² at 2.56–2.62 Å, Au–Ru 15.0 per nm² at 2.71–3.00 Å", "structure": {"cell_A": [[2.907, 0.0, 0.0], [0.0, 13.718, 0.0], [0.0, 0.0, 38.4]], "symbols": "B Ru B B Ru B B Ru Ru B B Ru B B Ru B B Ru Ru B B Ru B B Ru B B Ru Ru B B Ru B B Ru B B Ru Ru B B Ru B B Ru B B Ru Ru B Cu Au Cu Au Cu Au Cu Au Cu Au Cu Au Cu Au Cu Au Cu Au Cu Au Cu Au Cu Au Cu Au Cu Au Cu Au Cu Au Cu Au Cu Au", "substrate_atoms": 50, "positions_from_the_learned_potential_A": [[1.45, 3.06, 7.41], [0.0, 4.54, 7.66], [0.0, 9.3, 7.84], [1.45, 10.1, 7.98], [1.45, 0.98, 8.18], [0.0, 2.5, 8.2], [0.01, 6.49, 8.48], [1.46, 8.04, 8.84], [1.46, 11.95, 9.1], [0.0, 13.52, 9.2], [0.0, 3.85, 9.6], [1.46, 5.47, 9.88], [1.45, 9.97, 9.86], [0.0, 11.01, 10.37], [2.91, 1.82, 10.4], [1.45, 3.43, 10.65], [1.46, 7.38, 10.88], [0.0, 8.98, 11.18], [2.91, 12.92, 11.42], [1.45, 0.81, 11.67], [1.45, 4.76, 11.93], [0.0, 6.37, 12.2], [0.0, 10.9, 12.21], [1.45, 11.93, 12.7], [1.45, 2.73, 12.72], [0.0, 4.34, 12.99], [2.91, 8.29, 13.23], [1.45, 9.9, 13.51], [1.45, 0.11, 13.75], [2.91, 1.73, 14.01], [2.91, 5.69, 14.26], [1.45, 7.28, 14.53], [1.45, 11.8, 14.56], [2.91, 12.83, 15.05], [0.0, 3.66, 15.03], [1.45, 5.28, 15.31], [1.46, 9.17, 15.62], [0.0, 10.79, 15.84], [2.91, 1.02, 16.05], [1.45, 2.64, 16.32], [1.45, 6.62, 16.65], [0.0, 8.19, 16.91], [0.0, 12.73, 16.91], [1.45, 0.03, 17.45], [1.45, 4.6, 17.34], [2.91, 6.17, 17.6], [0.0, 10.11, 17.96], [1.46, 11.68, 18.1], [1.45, 1.96, 18.27], [2.91, 3.42, 18.54], [0.0, 2.29, 30.91], [1.46, 4.62, 30.99], [0.0, 4.95, 28.79], [1.46, 2.67, 28.74], [0.0, 3.04, 26.58], [1.46, 5.33, 26.58], [0.0, 5.86, 24.34], [1.46, 3.55, 24.41], [0.0, 3.98, 22.27], [1.46, 6.33, 22.09], [0.01, 6.74, 19.68], [1.46, 4.45, 20.09], [0.0, 11.44, 30.91], [1.46, 0.05, 30.99], [0.0, 0.38, 28.79], [1.46, 11.81, 28.74], [0.0, 12.18, 26.58], [1.46, 0.75, 26.58], [0.0, 1.25, 24.51], [1.46, 12.66, 24.4], [0.0, 12.95, 22.2], [1.46, 1.52, 22.4], [0.0, 2.14, 20.39], [1.46, 13.54, 20.07], [0.0, 6.87, 30.91], [1.46, 9.19, 30.99], [0.0, 9.52, 28.79], [1.46, 7.24, 28.74], [0.0, 7.61, 26.58], [1.46, 9.9, 26.58], [0.0, 10.4, 24.46], [1.46, 8.14, 24.24], [0.0, 8.52, 21.68], [1.46, 10.64, 22.3], [0.0, 11.19, 20.22], [1.46, 8.98, 19.36]], "relaxed_positions_A": [[1.45, 3.06, 7.41], [0.0, 4.54, 7.66], [0.0, 9.3, 7.84], [1.45, 10.1, 7.98], [1.45, 0.98, 8.18], [0.0, 2.5, 8.2], [0.01, 6.49, 8.48], [1.46, 8.04, 8.84], [1.46, 11.95, 9.1], [0.0, 13.52, 9.2], [0.0, 3.85, 9.6], [1.46, 5.47, 9.88], [1.45, 9.97, 9.86], [0.0, 11.01, 10.37], [2.91, 1.82, 10.4], [1.45, 3.43, 10.65], [1.46, 7.38, 10.88], [0.0, 8.98, 11.18], [2.91, 12.92, 11.42], [1.45, 0.81, 11.67], [1.45, 4.76, 11.93], [0.0, 6.37, 12.2], [0.0, 10.9, 12.21], [1.45, 11.93, 12.7], [1.45, 2.73, 12.72], [0.0, 4.34, 12.99], [2.91, 8.29, 13.23], [1.45, 9.9, 13.51], [1.45, 0.11, 13.74], [2.91, 1.72, 14.0], [2.91, 5.69, 14.26], [1.45, 7.28, 14.53], [1.45, 11.8, 14.55], [2.91, 12.82, 15.04], [0.0, 3.65, 15.03], [1.45, 5.27, 15.32], [1.45, 9.18, 15.61], [0.0, 10.8, 15.83], [2.91, 1.01, 16.04], [1.45, 2.64, 16.3], [1.45, 6.61, 16.63], [0.0, 8.18, 16.89], [0.0, 12.74, 16.89], [1.45, 0.02, 17.4], [1.45, 4.58, 17.36], [2.91, 6.17, 17.62], [0.0, 10.11, 17.94], [1.45, 11.7, 18.1], [1.45, 1.95, 18.28], [2.91, 3.42, 18.54], [0.0, 2.27, 30.94], [1.45, 4.59, 31.01], [0.0, 4.92, 28.81], [1.46, 2.64, 28.77], [0.0, 3.01, 26.6], [1.46, 5.3, 26.6], [0.0, 5.85, 24.39], [1.46, 3.52, 24.44], [0.0, 3.99, 22.31], [1.46, 6.32, 22.14], [0.0, 6.73, 19.67], [1.46, 4.47, 20.13], [0.0, 11.41, 30.94], [1.45, 0.02, 31.01], [0.0, 0.35, 28.81], [1.46, 11.79, 28.77], [0.0, 12.16, 26.6], [1.46, 0.73, 26.6], [0.0, 1.23, 24.52], [1.46, 12.65, 24.41], [0.0, 12.94, 22.22], [1.46, 1.54, 22.4], [0.0, 2.15, 20.38], [1.46, 13.54, 20.09], [0.0, 6.84, 30.94], [1.45, 9.17, 31.01], [0.0, 9.5, 28.81], [1.46, 7.22, 28.77], [0.0, 7.59, 26.6], [1.46, 9.87, 26.6], [0.0, 10.39, 24.49], [1.46, 8.13, 24.28], [0.0, 8.51, 21.7], [1.46, 10.63, 22.31], [0.0, 11.18, 20.22], [1.46, 8.98, 19.37]], "largest_force_eV_per_A": 0.058}, "notes_on_the_results": {"warnings": ["The calculated cell of CuAu differs in shape from its measured one by over 5%, so the fit and the strains may not be the real crystal's."]}, "run_times": ["structure search with the learned potential PET-MAD and D3 (86 atoms): 153 s on 16 vCPUs (AMD EPYC).", "r²SCAN+rVV10 relaxation of a slab in our DFT code, 7 runs (36 to 86 atoms): 72 to 970 s each on 16 vCPUs (AMD EPYC, Intel Xeon).", "r²SCAN+rVV10 single point of a slab in our DFT code, 7 runs (36 to 86 atoms): 48 to 302 s each on 16 vCPUs (Intel Xeon)."]}